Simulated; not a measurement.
{"material": "MoSiGeN₄ (N–Si–N–Mo–N–Ge–N from the bottom) on MoSi₂N₄, parallel", "series": ["One layer on MoSi₂N₄, parallel, on a common lattice: the upper layer changes", "MoSiGeN₄ (N–Si–N–Mo–N–Ge–N from the bottom) on one layer, parallel, on a common lattice: the lower layer changes"], "method": "Plane-wave PAW DFT in VASP, with static nuclei and a dipole correction, for a free-standing stack. It's relaxed in r²SCAN+rVV10 at 550 eV and 15×15 k-points, and again in each of rev-vdW-DF2, optB86b-vdW and LDA, on that method's own lattice. The layers are strained to one lattice, at which their tensions cancel, so there is no moiré. HSE06-D3(BJ) gives single points on the r²SCAN+rVV10 structures, at 450 eV and 6×6 k-points. Levels are generalised Kohn–Sham ones, on the mesh and the lines of symmetry, or for HSE06 on its mesh and at the main method's edges and valleys. Spin–orbit coupling is left out unless it's named, and starts with spin were tried in r²SCAN+rVV10. Each layer's type of structure is assumed, and it may never have been made in that form. The whole upper layer is shifted along the cell's long diagonal, and at each shift only its mean place in the plane is held. Each stacking keeps its symmetry, which in the hollows is threefold. Barriers and stresses are read from a Fourier series through those energies and slopes. Real bilayers switch by moving their walls, so the barrier gives no coercive field. The FFT grids are set by hand, so that compared runs share them, and VASP warns wherever one is under its accurate size.", "definitions": "In the eclipsed stacking the facing anions lie over each other, and the hollow ones are a third and two thirds of the cell's long diagonal from it. A stacking's letters are its planes' sites from the bottom, with capitals for the anions and a space between layers. Two layers are parallel if the sites run the same way from the first plane of each to its second. The binding energy is against the layers alone on the same lattice, per area of one interface, and a spacing is between the facing planes of atoms. The potential's step is the electrostatic potential in the vacuum above less that below, and so is positive where the dipole points up. An electron's vacuum level is that much higher below than above. The polarisation is the dipole per area, which is ε₀ times the step. The moved electrons are those that cross the middle of a gap as the layers are put together.", "known_errors": ["Against measurements, r²SCAN+rVV10's mean absolute error, as a share of their mean, is 16% for the steps of BN's and four dichalcogenides' parallel stacks of 2 to 6 layers (chiefly Wang et al., arXiv:2108.07659, and Cao et al., arXiv:2407.20303; 14 values, mostly too low; 18% in changes between like cases, with 13 of 16 the right way; mark met); 2.8% for a BN bilayer's steps up to 1.7 GPa (arXiv:2609.30491; 5 values, mostly too high; 13% in changes between like cases, with 10 of 10 the right way; mark met); 6% for the splittings at K between the layers of WSe₂ (2 values; 36% in changes between like cases, with 1 of 1 the right way; mark met); 7% for bilayers' shear modes (10 values, mostly too low; 29% in changes between like cases, with 4 of 4 the right way; mark met); 6% for their breathing modes (7 values, mostly too low; 48% in changes between like cases, with 5 of 5 the right way; mark met); 51% for a shear wall's width in WS₂ (Weston et al., arXiv:1911.12664, who don't define it; 1 value, too high; mark missed); 0.3% for hexagonal layers' lattice constants, against their bulk crystals' (11 values, mostly too high; 2.2% in changes between like cases, with 53 of 53 the right way; mark met); 1.6% for the distances between layers' middles, against their bulk crystals' (13 values, mostly too high; 3.4% in changes between like cases, with 67 of 67 the right way; mark met). The marks are our own, and were set beforehand.", "Barriers and binding energies weren't checked against measurements. In an early sample of these bilayers, the bridge's energy differs from the RPA's by 6% (40 cases, and 30% at worst) in r²SCAN+rVV10, and by 77% (40 cases, mostly above, and 124% at worst) in HSE06-D3(BJ). Neither the RPA nor HSE06-D3(BJ) has its own spacings, on which that energy depends steeply.", "The LDA has no long-range dispersion. Its binding energies in an early sample of bilayers differ from r²SCAN+rVV10's by 34% (144 cases, mostly below, and 50% at worst).", "In an early sample, Quantum ESPRESSO differs from VASP by 7% (47 cases, mostly below, and at worst −9.9 against +1.9 mV) in the step, and 11% (56 cases, mostly below, and 18% at worst) in the bridge's energy. Each such percentage is the sum of the differences' sizes over the sum of the values'. A later case can differ by more than the sample's worst.", "A Janus layer's own step differs between the codes through Quantum ESPRESSO's potentials, which were made for PBE. In one MoSSe layer its step is 11% under VASP's with PseudoDojo's and 5% over with SG15's, while harder potentials move VASP's by under 2%.", "Band edges and gaps weren't checked against measurements. These methods' gaps, HSE06's included, are usually under a free layer's quasiparticle gap."], "layers_from_the_bottom": [{"layer": "MoSi₂N₄", "structure": "of MoSi₂N₄'s type", "r²SCAN+rVV10": {"own_lattice_constant_A": 2.891, "strain_percent": 0.85, "size_of_its_own_step_V": 0.0}}, {"layer": "MoSiGeN₄ (N–Si–N–Mo–N–Ge–N from the bottom)", "structure": "of MoSi₂N₄'s type", "r²SCAN+rVV10": {"own_lattice_constant_A": 2.942, "strain_percent": -0.91, "size_of_its_own_step_V": 0.579}}], "symmetry": "The two hollow stackings aren't related by symmetry, so they can differ in energy, and their dipoles needn't be opposite.", "lattice_constant_A": {"r²SCAN+rVV10": 2.915, "rev-vdW-DF2": 2.928, "optB86b-vdW": 2.927, "LDA": 2.902}, "binding_energy_in_the_lower_hollow_meV_per_A2": {"r²SCAN+rVV10": 26.55, "LDA": 9.3}, "stackings": {"first hollow": {"sites": "AbBcBbA BcCaCcB", "spacing_A": {"r²SCAN+rVV10": 2.99, "rev-vdW-DF2": 2.991, "optB86b-vdW": 2.983, "LDA": 2.993}, "potential's_step_mV": {"r²SCAN+rVV10": -438.3, "rev-vdW-DF2": -422.7, "optB86b-vdW": -417.5, "LDA": -418.1, "HSE06-D3(BJ)": -448.3}, "upward_force_left_on_the_upper_layer_eV_per_A_per_cell": {"HSE06-D3(BJ)": -0.066}, "electrons_moved_up_1e12_per_cm2": {"r²SCAN+rVV10": [-2.91]}, "shear_mode_of_rigid_layers_per_cm": {"r²SCAN+rVV10": 18.1, "rev-vdW-DF2": 17.2, "optB86b-vdW": 17.4, "LDA": 16.5}, "breathing_mode_of_rigid_layers_per_cm": {"r²SCAN+rVV10": 32.5, "rev-vdW-DF2": 31.2, "optB86b-vdW": 31.6, "LDA": 26.8}, "gap_eV": {"r²SCAN+rVV10": 1.548, "rev-vdW-DF2": 1.395, "rev-vdW-DF2 with spin–orbit coupling": 1.391, "optB86b-vdW": 1.398, "LDA": 1.386, "HSE06": 2.006}, "valence_and_conduction_edges_against_the_vacuum_above_eV": {"r²SCAN+rVV10": [-5.809, -4.261], "rev-vdW-DF2": [-5.91, -4.515], "rev-vdW-DF2 with spin–orbit coupling": [-5.911, -4.519], "optB86b-vdW": [-5.866, -4.469], "LDA": [-5.875, -4.49], "HSE06": [-6.218, -4.212]}, "their_places": {"r²SCAN+rVV10": ["Γ, with 91% and 9% on the layers from the bottom", "K, with 0% and 100% on the layers from the bottom"], "rev-vdW-DF2 with spin–orbit coupling": ["Γ, with 93% and 7% on the layers from the bottom", "K, with 0% and 100% on the layers from the bottom"], "HSE06": ["Γ, with 88% and 12% on the layers from the bottom", "K, with 0% and 100% on the layers from the bottom"]}}, "second hollow": {"sites": "AbBcBbA CaAbAaC", "energy_over_the_first_hollow_meV_per_cell": {"r²SCAN+rVV10": 0.01, "rev-vdW-DF2": 0.03, "optB86b-vdW": 0.03, "LDA": 0.02, "HSE06-D3(BJ)": 0.06}, "spacing_A": {"r²SCAN+rVV10": 2.991, "rev-vdW-DF2": 2.991, "optB86b-vdW": 2.983, "LDA": 2.994}, "potential's_step_mV": {"r²SCAN+rVV10": -724.8, "rev-vdW-DF2": -722.9, "optB86b-vdW": -721.0, "LDA": -718.1, "HSE06-D3(BJ)": -726.4}, "upward_force_left_on_the_upper_layer_eV_per_A_per_cell": {"HSE06-D3(BJ)": -0.067}, "electrons_moved_up_1e12_per_cm2": {"r²SCAN+rVV10": [2.91]}, "shear_mode_of_rigid_layers_per_cm": {"r²SCAN+rVV10": 18.1, "rev-vdW-DF2": 17.2, "optB86b-vdW": 17.4, "LDA": 16.5}, "breathing_mode_of_rigid_layers_per_cm": {"r²SCAN+rVV10": 32.5, "rev-vdW-DF2": 31.1, "optB86b-vdW": 31.5, "LDA": 26.8}, "gap_eV": {"r²SCAN+rVV10": 1.535, "rev-vdW-DF2": 1.396, "rev-vdW-DF2 with spin–orbit coupling": 1.393, "optB86b-vdW": 1.398, "LDA": 1.386, "HSE06": 1.973}, "valence_and_conduction_edges_against_the_vacuum_above_eV": {"r²SCAN+rVV10": [-5.932, -4.397], "rev-vdW-DF2": [-6.055, -4.659], "rev-vdW-DF2 with spin–orbit coupling": [-6.056, -4.663], "optB86b-vdW": [-6.012, -4.614], "LDA": [-6.02, -4.634], "HSE06": [-6.313, -4.34]}, "their_places": {"r²SCAN+rVV10": ["Γ, with 6% and 94% on the layers from the bottom", "K, with 100% and 0% on the layers from the bottom"], "rev-vdW-DF2 with spin–orbit coupling": ["Γ, with 6% and 94% on the layers from the bottom", "K, with 100% and 0% on the layers from the bottom"], "HSE06": ["Γ, with 4% and 96% on the layers from the bottom", "K, with 100% and 0% on the layers from the bottom"]}}, "bridge": {"sites": "midway between the hollows", "energy_over_the_first_hollow_meV_per_cell": {"r²SCAN+rVV10": 13.33, "LDA": 10.6, "HSE06-D3(BJ)": 18.19}, "spacing_A": {"r²SCAN+rVV10": 3.074, "LDA": 3.102}, "potential's_step_mV": {"r²SCAN+rVV10": -581.5, "LDA": -568.0, "HSE06-D3(BJ)": -587.2}, "upward_force_left_on_the_upper_layer_eV_per_A_per_cell": {"HSE06-D3(BJ)": -0.066}}, "eclipsed": {"sites": "AbBcBbA AbBcBbA", "energy_over_the_first_hollow_meV_per_cell": {"r²SCAN+rVV10": 66.75, "rev-vdW-DF2": 59.64, "optB86b-vdW": 61.2, "LDA": 43.99, "HSE06-D3(BJ)": 92.16}, "spacing_A": {"r²SCAN+rVV10": 3.5, "rev-vdW-DF2": 3.492, "optB86b-vdW": 3.477, "LDA": 3.64}, "potential's_step_mV": {"r²SCAN+rVV10": -580.4, "rev-vdW-DF2": -573.0, "optB86b-vdW": -569.0, "LDA": -567.7, "HSE06-D3(BJ)": -586.5}, "upward_force_left_on_the_upper_layer_eV_per_A_per_cell": {"HSE06-D3(BJ)": -0.061}}}, "sliding_between_the_hollows": {"change_in_the_step_from_the_first_to_the_second_mV": {"r²SCAN+rVV10": -286.5, "rev-vdW-DF2": -300.2, "optB86b-vdW": -303.5, "LDA": -300.1, "HSE06-D3(BJ)": -278.0}, "half_the_change_in_polarisation_pC_per_m": {"r²SCAN+rVV10": 1.268, "rev-vdW-DF2": 1.329, "optB86b-vdW": 1.344, "LDA": 1.328, "HSE06-D3(BJ)": 1.231}, "methods_agree_on_that_change's_sign": "yes", "methods_agree_on_the_lower_hollow": "too small to tell", "barrier_from_the_lower_hollow_meV_per_cell": {"r²SCAN+rVV10": 13.33, "LDA": 10.6}, "barrier_from_the_lower_hollow_meV_per_A2": {"r²SCAN+rVV10": 1.811, "LDA": 1.453}, "barrier_from_the_higher_hollow_meV_per_cell": {"r²SCAN+rVV10": 13.33, "LDA": 10.58}, "largest_shear_stress_out_of_the_lower_hollow_MPa": {"r²SCAN+rVV10": 545.0, "rev-vdW-DF2": 485.0, "optB86b-vdW": 494.0, "LDA": 437.0}}, "r²SCAN+rVV10_along_the_long_diagonal": {"shift_from_the_eclipsed_stacking_A": [0.0, 0.842, 1.683, 2.104, 2.525, 2.946, 3.366, 4.208], "energy_meV_per_cell": [66.75, 39.86, 0.0, 7.36, 13.33, 7.36, 0.01, 39.86], "spacing_A": [3.5, 3.257, 2.99, 3.038, 3.074, 3.038, 2.991, 3.257], "potential's_step_mV": [-580.4, -554.1, -438.3, -486.6, -581.5, -675.3, -724.8, -609.9]}, "r²SCAN+rVV10_structure_in_the_first_hollow": {"cell_A": [[2.5248, -1.4577, 0.0], [2.5248, 1.4577, 0.0], [0.0, 0.0, 32.0]], "fractional_positions": {"N": "0.0000 0.0000 0.2329; 0.3333 0.3333 0.3023; 0.3333 0.3333 0.3798; 0.0000 0.0000 0.4491; 0.3333 0.3333 0.5425; 0.6667 0.6667 0.6119; 0.6667 0.6667 0.6892; 0.3333 0.3333 0.7671", "Si": "0.3333 0.3333 0.2481; 0.3333 0.3333 0.4340; 0.6667 0.6667 0.5576", "Mo": "0.6667 0.6667 0.3410; 0.0000 0.0000 0.6506", "Ge": "0.6667 0.6667 0.7470"}}, "run_times": ["r²SCAN+rVV10 relaxation in VASP, 15 runs (7 to 14 atoms): 112 to 1,276 s each on 16 vCPUs (AMD EPYC, Intel Xeon).", "r²SCAN+rVV10 relaxation in VASP, 6 runs (14 atoms): 889 to 1,533 s each on 32 vCPUs (AMD EPYC, Intel Xeon).", "r²SCAN+rVV10 single point and bands in VASP, 2 runs (14 atoms): 332 to 413 s each on 32 vCPUs (AMD EPYC).", "r²SCAN+rVV10 single points in VASP, 2 runs (14 atoms): 1,488 to 1,711 s each on 16 vCPUs (AMD EPYC, Intel Xeon).", "rev-vdW-DF2 relaxation in VASP, 6 runs (7 atoms): 80 to 372 s each on 8 vCPUs (AMD EPYC, Intel Xeon).", "rev-vdW-DF2 relaxation in VASP, 12 runs (7 to 14 atoms): 178 to 1,232 s each on 16 vCPUs (AMD EPYC, Intel Xeon).", "rev-vdW-DF2 single point and bands in VASP, 2 runs (14 atoms): 278 to 295 s each on 32 vCPUs (AMD EPYC).", "rev-vdW-DF2 single point and bands with spin–orbit coupling in VASP, 2 runs (14 atoms): 1,214 to 1,910 s each on 32 vCPUs (AMD EPYC).", "rev-vdW-DF2 single points in VASP, 2 runs (14 atoms): 509 to 615 s each on 16 vCPUs (AMD EPYC, Intel Xeon).", "optB86b-vdW relaxation in VASP, 6 runs (7 atoms): 83 to 383 s each on 8 vCPUs (AMD EPYC, Intel Xeon).", "optB86b-vdW relaxation in VASP, 12 runs (7 to 14 atoms): 184 to 2,264 s each on 16 vCPUs (AMD EPYC, Intel Xeon).", "optB86b-vdW single point and bands in VASP, 2 runs (14 atoms): 158 to 162 s each on 32 vCPUs (AMD EPYC, Intel Xeon).", "optB86b-vdW single points in VASP, 2 runs (14 atoms): 664 to 1,054 s each on 16 vCPUs (AMD EPYC, Intel Xeon).", "LDA relaxation in VASP, 6 runs (7 atoms): 63 to 186 s each on 8 vCPUs (AMD EPYC, Intel Xeon).", "LDA relaxation in VASP, 12 runs (7 to 14 atoms): 165 to 1,234 s each on 16 vCPUs (AMD EPYC, Intel Xeon).", "LDA single point and bands in VASP, 2 runs (14 atoms): 164 to 184 s each on 32 vCPUs (Intel Xeon).", "LDA single points in VASP, 2 runs (14 atoms): 652 to 789 s each on 16 vCPUs (AMD EPYC).", "HSE06-D3(BJ) single point in VASP, 4 runs (14 atoms): 1,339 to 2,859 s each on 32 vCPUs (AMD EPYC).", "r²SCAN+rVV10 single points with spin in VASP, 2 runs (14 atoms): 599 to 1,263 s each on 16 vCPUs (AMD EPYC).", "r²SCAN+rVV10 single points of the layers, together and alone, in VASP, 2 runs (14 atoms): 502 to 535 s each on 16 vCPUs (AMD EPYC)."]}